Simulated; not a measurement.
{"material": "amorphous SiO₂/largely crystalline HfO₂ with an oxide layer of 75% Tb and 25% Ti", "family": "dipole layers between amorphous silica and largely crystalline hafnia", "design": {"dopant": "Ti", "codopant": "Tb", "share": 75}, "added_cations_1e14_per_cm2": {"Tb": 5.44, "Ti": 1.81}, "method": "Learned potentials made this structure. NEP89 quenched the two films, and PET-MAD relaxed them, and then, with every mass set to 25 u, melted the middle of the stack at 5000 K, held it at 3200 K for 4.5 ps, cooled it to 1400 K in 9 ps and then to 100 K, and relaxed it. r²SCAN in our DFT code at 500 eV (PAW, Γ point, dipole correction) then relaxed it for up to 12 steps, towards 0.12 eV/Å. Atoms tagged 0 stayed where the potentials put them, and those tagged 2 moved as one body. The undoped stacks' and crystalline oxides' values were calculated beforehand in our DFT code, with the same PAW files. A threshold shift is the vacuum step of a blank, which is the same stack with a layer of HfO₂, less this stack's. The learned potential is poor for open 4f shells, so it melted Y in place of Tb, and only the DFT relaxation tells the two apart. There Tb is trivalent, with its 4f electrons held in the core, so their levels are left out of the gap.", "check_against_measurements": "This method missed its check: for six elements, differences between mean shifts were 0.32 V off, where 0.25 was allowed and predicting no change gives 0.44. That supports a large change's direction, and not its size. The other quantities are unchecked. No measured shift was compared for Tb. Measured with Ti alone, in other stacks: about +0.25 V for 1 nm of its oxide (Maeng et al., Applied Physics Letters 96, 082905, 2010).", "limits": "There is no silicon channel, gate metal or fixed charge, and the layer was put at the interface by hand. The potentials have no explicit long-range electrostatics. PET-MAD's energies favour large dipoles more than r²SCAN's do, so it probably exaggerates differences between layers. The slab's free faces can set its gap. The melt's height is fixed by an assumed volume for each oxide, which the added thickness mostly repeats.", "note": "This is one small glass. Its step scatters from glass to glass by 0.6 to 1.2 V, depending on the layer, so only the mean of many is a prediction. A state's shares are as our DFT code divides it among the atoms, and another division would give other shares.", "caution": "Some of these results are doubtful; see the notes after them.", "zero_of_the_shifts": "The blank only adds HfO₂ to HfO₂, which should shift nothing, yet its vacuum step lies 0.26 ± 0.05 V from that of the stack with no layer, for an unknown cause. So the zero of these shifts is unsure by about that much, and those from the blank were mostly more negative than the measured ones. This layer's mean shift is negative from the blank and positive from the stack with no layer, so the calculation doesn't show which way it moves a threshold.", "threshold_shift_of_all_cells_V": {"mean": -0.257, "standard_error": 0.068, "cells": 128, "mean_from_the_stack_with_no_layer": 0.008}, "r2SCAN": {"vacuum_step_hafnia_less_silica_eV": -0.021, "slab_gap_eV": 2.818, "highest_filled_state_shares": {"Si": 0.0, "O": 0.96, "Hf": 0.04, "Tb": 0.0, "Ti": 0.0}, "lowest_empty_state_shares": {"Si": 0.0, "O": 0.28, "Hf": 0.1, "Tb": 0.03, "Ti": 0.6}, "threshold_shift_V": -1.375, "largest_force_left_eV_per_angstrom": 0.083, "dopants": {"Tb": {"effective_coordination_number": 5.25, "oxygen_bond_angstrom": 2.263, "share_of_its_oxygens_on_Si": 0.53, "share_of_its_oxygens_on_Hf": 0.62}, "Ti": {"effective_coordination_number": 4.37, "oxygen_bond_angstrom": 1.843, "share_of_its_oxygens_on_Si": 0.0, "share_of_its_oxygens_on_Hf": 1.0}}, "Si_O_Si_bridges": 40, "oxygens_on_one_Si": 16, "O_O_bonds": 0}, "structure_from_the_learned_potentials": {"cell_angstrom": [10.5, 10.5, 29.0], "elements": "Si O O Si O O O O O O O O O O Si O O O O Si O Si O Si O O O Si O O Si O Si Si O O O O O Si O O Si Si Si Si Si O O O O O O Si Si O O O Si Si Si Si O O O O O O Si Si O O O O Hf O O Hf Hf O O Hf O O O O O Hf Hf O O Hf Hf O O Hf O O O O O Hf O O O Hf Hf Hf O O Hf O O O Hf O O O O O O O O Hf O Hf Hf Hf Hf O O O O O O O O Hf Hf Hf Hf O O O Tb O O Tb O Tb O O Ti Tb O Ti Tb O Tb O O O O O O", "tags": "100111110011010010000000101011011001100100010100000110010011110011111001221221222221111112221121211121212221121212221122112211212111221212221111111111111111111111111", "positions_angstrom": [[5.382, 5.197, 9.852], [6.033, 1.217, 6.246], [3.886, 8.082, 8.562], [0.496, 2.481, 13.01], [4.819, 5.689, 16.954], [0.826, 6.363, 11.812], [10.233, 0.02, 9.95], [3.707, 2.458, 12.358], [4.447, 2.524, 7.972], [1.002, 2.716, 5.209], [4.831, 3.737, 10.267], [9.234, 10.419, 12.431], [8.086, 0.843, 7.931], [1.308, 7.798, 9.546], [3.244, 1.565, 8.502], [6.092, 9.52, 7.778], [0.819, 8.953, 11.795], [9.304, 9.105, 7.98], [6.905, 5.936, 5.974], [1.547, 9.244, 5.813], [5.449, 5.414, 8.225], [9.769, 4.477, 8.441], [0.288, 3.91, 7.341], [2.596, 6.413, 5.936], [6.597, 10.086, 12.366], [10.462, 9.365, 5.533], [7.696, 0.083, 10.132], [6.982, 0.121, 6.948], [8.975, 5.542, 11.444], [4.752, 6.234, 10.956], [2.14, 1.703, 5.824], [7.706, 3.382, 11.938], [4.491, 6.658, 12.529], [4.805, 9.402, 8.749], [7.857, 9.764, 5.88], [8.894, 3.57, 9.476], [3.044, 7.43, 12.571], [8.753, 5.523, 7.751], [1.642, 5.239, 5.338], [3.496, 3.137, 10.956], [5.622, 3.816, 6.073], [9.032, 7.354, 5.917], [8.516, 5.862, 6.187], [0.066, 10.408, 11.598], [4.952, 2.414, 6.422], [3.397, 6.493, 17.023], [9.152, 8.893, 6.345], [4.192, 6.049, 5.916], [2.104, 0.169, 5.272], [2.278, 7.878, 5.231], [9.487, 4.816, 5.326], [2.826, 2.016, 9.967], [0.827, 7.7, 14.077], [5.515, 5.344, 6.589], [2.284, 7.912, 8.313], [5.399, 9.32, 10.248], [2.138, 6.531, 7.491], [2.01, 1.713, 7.46], [8.879, 10.412, 9.016], [1.468, 7.668, 12.635], [0.99, 4.92, 11.047], [8.115, 4.352, 10.721], [3.814, 0.082, 8.34], [1.738, 9.137, 7.416], [0.272, 5.219, 9.574], [9.278, 6.777, 16.837], [5.522, 7.774, 13.043], [2.498, 4.453, 10.901], [6.894, 9.389, 10.898], [0.465, 4.179, 5.751], [3.65, 2.209, 5.474], [4.632, 5.446, 13.646], [7.341, 10.072, 23.725], [2.093, 3.061, 23.742], [5.645, 8.369, 19.53], [2.094, 10.065, 23.73], [4.537, 6.558, 23.791], [1.968, 8.318, 19.611], [5.966, 3.061, 22.251], [9.781, 3.064, 23.788], [7.341, 3.068, 23.718], [0.721, 10.066, 22.258], [9.782, 6.568, 23.782], [7.266, 0.661, 17.692], [0.42, 1.922, 16.983], [7.487, 5.022, 18.244], [3.497, 7.954, 16.322], [6.249, 1.494, 16.121], [6.239, 9.224, 14.134], [2.093, 6.568, 23.741], [4.537, 3.056, 23.786], [0.723, 3.067, 22.267], [3.193, 9.911, 16.977], [10.199, 4.746, 15.174], [10.106, 4.815, 21.973], [5.717, 4.663, 18.926], [2.129, 8.313, 21.778], [0.898, 10.01, 20.133], [6.263, 10.183, 20.137], [6.778, 8.279, 17.978], [7.378, 8.315, 21.773], [8.81, 4.699, 16.862], [10.104, 8.317, 21.967], [0.837, 6.748, 20.131], [2.132, 4.818, 21.785], [8.636, 8.316, 23.355], [3.385, 1.308, 23.364], [7.349, 1.274, 19.634], [2.902, 6.604, 18.572], [7.379, 4.823, 21.769], [0.807, 1.3, 19.225], [4.536, 10.058, 23.789], [8.218, 2.746, 16.4], [9.782, 10.066, 23.781], [8.632, 1.316, 23.352], [7.376, 1.316, 21.767], [7.631, 0.49, 14.966], [5.639, 6.424, 20.02], [10.105, 1.319, 21.968], [4.85, 1.309, 21.967], [5.566, 2.708, 14.588], [2.576, 1.165, 18.311], [4.855, 4.812, 21.976], [3.385, 8.308, 23.364], [6.262, 2.937, 19.925], [5.479, 4.6, 15.259], [8.633, 4.815, 23.356], [1.17, 3.755, 16.1], [5.967, 10.062, 22.256], [0.819, 2.995, 20.136], [9.284, 1.18, 18.934], [3.691, 3.854, 18.962], [2.129, 1.32, 21.779], [4.853, 8.309, 21.973], [7.381, 8.052, 15.195], [7.343, 6.567, 23.735], [5.033, 0.026, 14.964], [0.724, 6.566, 22.264], [5.972, 6.562, 22.261], [3.388, 4.809, 23.369], [9.152, 0.994, 16.799], [5.592, 3.256, 17.186], [0.153, 4.443, 17.747], [3.858, 9.007, 19.075], [0.719, 7.683, 16.141], [9.464, 9.459, 16.608], [7.385, 5.019, 15.125], [7.798, 1.381, 12.909], [3.133, 3.047, 16.178], [3.445, 1.616, 14.292], [2.348, 0.075, 15.419], [1.527, 2.831, 14.189], [3.832, 2.468, 17.761], [9.846, 7.385, 10.262], [0.301, 3.78, 11.996], [8.142, 8.195, 16.783], [8.881, 4.679, 13.49], [4.716, 0.846, 17.294], [1.676, 4.884, 19.488], [6.953, 5.202, 10.083], [9.536, 2.458, 13.687], [0.966, 1.172, 12.149], [7.878, 8.148, 10.765], [2.153, 5.69, 16.282], [1.495, 8.986, 17.753]]}, "structure_after_r2SCAN": {"cell_angstrom": [10.5, 10.5, 29.0], "elements": "Si O O Si O O O O O O O O O O Si O O O O Si O Si O Si O O O Si O O Si O Si Si O O O O O Si O O Si Si Si Si Si O O O O O O Si Si O O O Si Si Si Si O O O O O O Si Si O O O O Hf O O Hf Hf O O Hf O O O O O Hf Hf O O Hf Hf O O Hf O O O O O Hf O O O Hf Hf Hf O O Hf O O O Hf O O O O O O O O Hf O Hf Hf Hf Hf O O O O O O O O Hf Hf Hf Hf O O O Tb O O Tb O Tb O O Ti Tb O Ti Tb O Tb O O O O O O", "tags": "100111110011010010000000101011011001100100010100000110010011110011111001221221222221111112221121211121212221121212221122112211212111221212221111111111111111111111111", "positions_angstrom": [[5.424, 5.179, 9.848], [6.033, 1.217, 6.246], [3.886, 8.082, 8.562], [0.57, 2.405, 12.953], [4.997, 5.575, 16.817], [0.873, 6.315, 11.777], [10.216, -0.036, 9.947], [3.771, 2.426, 12.316], [4.447, 2.524, 7.972], [1.002, 2.716, 5.209], [4.903, 3.705, 10.255], [9.226, 10.362, 12.413], [8.086, 0.843, 7.931], [1.333, 7.794, 9.557], [3.244, 1.565, 8.502], [6.092, 9.52, 7.778], [0.822, 8.889, 11.789], [9.304, 9.105, 7.98], [6.905, 5.936, 5.974], [1.547, 9.244, 5.813], [5.449, 5.414, 8.225], [9.769, 4.477, 8.441], [0.288, 3.91, 7.341], [2.596, 6.413, 5.936], [6.568, 10.063, 12.373], [10.462, 9.365, 5.533], [7.675, 0.078, 10.129], [6.982, 0.121, 6.948], [9.03, 5.519, 11.383], [4.807, 6.206, 10.956], [2.14, 1.703, 5.824], [7.737, 3.384, 11.917], [4.55, 6.594, 12.542], [4.805, 9.402, 8.749], [7.857, 9.764, 5.88], [8.91, 3.541, 9.451], [3.097, 7.369, 12.557], [8.753, 5.523, 7.751], [1.642, 5.239, 5.338], [3.55, 3.132, 10.933], [5.622, 3.816, 6.073], [9.032, 7.354, 5.917], [8.516, 5.862, 6.187], [0.06, 10.342, 11.593], [4.952, 2.414, 6.422], [3.562, 6.347, 16.889], [9.152, 8.893, 6.345], [4.192, 6.049, 5.916], [2.104, 0.169, 5.272], [2.278, 7.878, 5.231], [9.487, 4.816, 5.326], [2.827, 2.032, 9.956], [0.862, 7.6, 14.036], [5.515, 5.344, 6.589], [2.284, 7.912, 8.313], [5.382, 9.329, 10.25], [2.138, 6.531, 7.491], [2.01, 1.713, 7.46], [8.861, 10.394, 9.02], [1.517, 7.605, 12.606], [1.05, 4.886, 11.005], [8.14, 4.335, 10.696], [3.814, 0.082, 8.34], [1.738, 9.137, 7.416], [0.305, 5.189, 9.551], [9.491, 6.615, 16.734], [5.578, 7.709, 13.063], [2.572, 4.461, 10.858], [6.873, 9.385, 10.905], [0.465, 4.179, 5.751], [3.65, 2.209, 5.474], [4.711, 5.344, 13.609], [7.603, 9.951, 23.619], [2.355, 2.94, 23.637], [5.911, 8.248, 19.414], [2.355, 9.945, 23.624], [4.799, 6.437, 23.686], [2.228, 8.214, 19.519], [6.228, 2.94, 22.145], [10.043, 2.944, 23.683], [7.603, 2.948, 23.613], [0.982, 9.946, 22.153], [10.044, 6.448, 23.676], [7.49, 0.498, 17.625], [0.618, 1.777, 16.908], [7.662, 4.921, 18.135], [3.566, 7.804, 16.172], [6.434, 1.344, 16.122], [6.411, 9.114, 14.144], [2.355, 6.448, 23.635], [4.799, 2.935, 23.68], [0.985, 2.947, 22.162], [3.453, 9.798, 16.859], [10.359, 4.557, 15.098], [10.368, 4.695, 21.867], [5.922, 4.552, 18.86], [2.391, 8.193, 21.673], [1.15, 9.886, 20.052], [6.516, 10.054, 20.034], [6.955, 8.139, 17.804], [7.64, 8.195, 21.668], [8.996, 4.538, 16.79], [10.366, 8.196, 21.861], [1.068, 6.66, 20.027], [2.394, 4.698, 21.68], [8.898, 8.196, 23.25], [3.647, 1.188, 23.258], [7.58, 1.148, 19.558], [3.089, 6.497, 18.438], [7.641, 4.703, 21.664], [1.027, 1.162, 19.146], [4.798, 9.938, 23.683], [8.408, 2.57, 16.341], [10.044, 9.946, 23.676], [8.894, 1.195, 23.247], [7.638, 1.196, 21.661], [7.729, 0.3, 14.896], [5.877, 6.31, 19.919], [10.367, 1.199, 21.863], [5.111, 1.189, 21.862], [5.783, 2.479, 14.471], [2.773, 1.076, 18.196], [5.117, 4.692, 21.87], [3.647, 8.187, 23.259], [6.486, 2.818, 19.81], [5.61, 4.403, 15.179], [8.895, 4.695, 23.25], [1.353, 3.613, 16.019], [6.229, 9.941, 22.15], [1.04, 2.858, 20.038], [9.507, 1.038, 18.854], [3.895, 3.772, 18.849], [2.391, 1.2, 21.673], [5.115, 8.189, 21.868], [7.637, 7.862, 15.024], [7.604, 6.447, 23.629], [5.14, -0.244, 15.123], [0.985, 6.446, 22.158], [6.234, 6.442, 22.156], [3.65, 4.689, 23.263], [9.369, 0.836, 16.746], [5.782, 3.154, 17.053], [0.321, 4.277, 17.669], [4.128, 8.866, 18.939], [0.937, 7.636, 16.121], [9.669, 9.294, 16.509], [7.502, 4.847, 15.078], [7.777, 1.38, 12.916], [3.347, 2.901, 16.048], [3.59, 1.464, 14.227], [2.48, -0.057, 15.36], [1.635, 2.67, 14.124], [4.017, 2.361, 17.69], [9.847, 7.38, 10.27], [0.398, 3.724, 11.95], [8.349, 8.019, 16.637], [9.002, 4.654, 13.45], [4.944, 0.753, 17.347], [1.858, 4.772, 19.382], [7.001, 5.2, 10.04], [9.599, 2.402, 13.598], [1.0, 1.089, 12.088], [7.852, 8.14, 10.759], [2.321, 5.508, 16.193], [1.739, 8.964, 17.698]]}, "notes_on_the_results": {"known_limit": "Where our DFT code holds a lanthanide's 4f shell in the core, it uses pslibrary's PAW files with an added f projector. That projector was set by agreement with VASP, so a repeat in VASP isn't wholly independent. "}, "run_times": ["melt and quench of 2 cells with the learned potential PET-MAD, 64 runs (165 atoms): 2,053 to 5,616 s each on 4 vCPUs (AMD EPYC, Intel Xeon).", "r²SCAN relaxation in our DFT code, 128 runs (165 atoms): 130 to 933 s each on 16 vCPUs (AMD EPYC, Intel Xeon).", "HSE06 single point in our DFT code, 4 runs (165 atoms): 661 to 766 s each on 16 vCPUs (AMD EPYC)."]}